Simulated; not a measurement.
{"material": "amorphous Si₆₄Al₃₆ oxide", "family": "silicate glasses and oxynitrides", "design": {"base": "Si", "second": "Al", "second_percent": 36, "third": null, "third_percent": 0, "fourth": null, "fourth_percent": 0, "nitrogen": 0}, "nominal_atomic_percent": {"Al": 12.77, "O": 64.54, "Si": 22.7}, "method": "One cell of this glass, which learned potentials quenched from the melt and DFT then relaxed. One cell's values scatter about the glass's. Springs kept the hot anions from pairing. So fast a quench leaves more disorder than a real glass has, and the composition may really crystallise or unmix. VASP then calculated the cells in r²SCAN+rVV10 at one k-point, without spin. A learned potential proposes how the ions follow a strain or a field, and directions in which it slides are pinned. That can leave one cell's modulus a fifth too high. The moduli are Voigt's averages, an upper bound. Neighbours are counted within 1.32 times the cation's usual distance to its three nearest anions, and their means are over the cations. The mean bond length averages each kind of bond's median. The formation energy is from the elements' crystals and molecules, with no correction. The electrons' responses are plain r²SCAN's. The spectrum is of independent electrons on a finer mesh, with the empty bands raised by HSE06's shift. Tauc's line is fitted where α is 30,000 to 200,000 per cm, and no gap is given where it ends well below the cells' lowest transitions. The index is at 633 nm, from ε∞ in a finite field, with that spectrum's dispersion.", "check_against_measurements": {"summary": "Against measurements on dense films and bulk glasses of oxides and oxynitrides, this method's mean error, and its root-mean-square error in a change, were: density 1% low and 5% (45 cases); Young's modulus 18% low and 21% (29 cases); index 1% high and 3% (34 cases); dielectric constant κ 3% low and 37% (76 cases); Tauc gap 13% low and 23% (31 cases, and 1 with no value). Over amorphous materials of all sorts, they were 1% high and 2% for 50 bond lengths, and 1% high and 13% for 53 coordination numbers. No formation energy or thermal conductivity was compared.", "properties": {"density": {"bar": "met", "least_change_taken_as_resolved": "12%"}, "Young's modulus": {"bar": "missed, with an error in a change of 21% (23% among films), against a bar of 11% and 64% for predicting no change", "least_change_taken_as_resolved": "26%"}, "refractive index": {"bar": "missed, with an error in a change of 4.1% among films, against a bar of 3.5% and 19% for predicting no change", "least_change_taken_as_resolved": "7%"}, "dielectric constant κ": {"bar": "missed, with an error in a change of 37% (45% among films), against a bar of 15% and 90% for predicting no change", "least_change_taken_as_resolved": "57%"}, "Tauc gap": {"bar": "missed, with an error in a change of 23%, against a bar of 9% and 39% for predicting no change", "least_change_taken_as_resolved": "26%"}, "mean bond length": {"bar": "missed, with an error in a change of 2.7% among films, against a bar of 2% and 22% for predicting no change", "least_change_taken_as_resolved": "4%"}, "mean coordination number": {"bar": "missed, with an error in a change of 13% (15% among films), against a bar of 10% and 69% for predicting no change", "least_change_taken_as_resolved": "17%"}}}, "atoms_in_the_cell": {"Al": 12, "O": 62, "Si": 22}, "density_g_per_cm3": 2.387, "youngs_modulus_gpa": 86.087, "mean_coordination": 4.118, "mean_bond_length_angstrom": 1.681, "formation_energy_ev_per_atom": -3.023, "static_dielectric_constant": 4.739, "refractive_index": 1.507, "tauc_gap_ev": 6.711, "bulk_modulus_gpa": 54.51, "shear_modulus_gpa": 34.802, "electronic_dielectric_constant": 2.245, "hse06_gap_between_levels_at_gamma_ev": 5.995, "failures": [], "structure_from_the_learned_potential": {"cubic_cell_side_angstrom": 11.069, "positions_angstrom": {"Al": [[4.631, 5.51, 8.037], [5.536, 9.89, 5.282], [3.817, 7.955, 3.885], [2.83, 7.88, 6.832], [0.296, 1.514, 8.965], [10.889, 10.534, 3.376], [8.244, 5.992, 7.159], [3.15, 10.217, 9.432], [5.435, 6.498, 5.596], [6.242, 3.868, 3.607], [3.185, 2.908, 8.061], [4.843, 3.146, 5.82]], "O": [[6.385, 8.519, 9.321], [8.826, 6.739, 3.459], [3.432, 8.265, 2.267], [0.326, 5.107, 8.572], [9.956, 7.976, 9.822], [1.588, 2.822, 8.939], [8.046, 8.65, 0.384], [4.446, 3.749, 4.11], [8.186, 4.057, 3.455], [6.484, 5.61, 4.284], [10.754, 1.407, 7.299], [4.014, 10.651, 4.843], [2.574, 9.189, 8.027], [6.193, 10.428, 0.112], [6.819, 1.052, 9.301], [0.057, 5.21, 5.876], [8.311, 0.881, 0.443], [1.415, 7.016, 7.177], [3.03, 5.018, 2.151], [9.863, 6.935, 7.442], [5.89, 9.602, 6.975], [10.22, 8.957, 3.194], [10.61, 1.576, 10.521], [10.277, 0.008, 4.955], [8.613, 5.278, 5.687], [10.556, 0.207, 1.818], [6.731, 11.045, 4.798], [3.319, 2.625, 6.416], [8.38, 1.373, 6.351], [4.342, 0.176, 8.815], [3.932, 6.249, 4.352], [5.264, 4.764, 6.537], [8.117, 6.21, 10.704], [1.492, 0.086, 8.952], [10.098, 7.133, 1.25], [1.575, 10.509, 3.622], [2.66, 8.567, 5.173], [5.798, 1.472, 6.881], [0.424, 6.744, 3.642], [4.273, 6.975, 7.051], [6.414, 2.639, 4.907], [1.753, 4.724, 10.857], [1.679, 10.776, 6.235], [9.633, 2.559, 1.881], [10.688, 4.443, 3.282], [1.962, 4.588, 4.428], [5.762, 5.792, 9.294], [5.972, 4.001, 1.959], [4.715, 2.694, 8.828], [6.906, 7.149, 6.908], [5.749, 1.83, 0.515], [8.107, 4.94, 8.468], [3.352, 6.674, 0.136], [10.966, 9.376, 7.762], [9.99, 2.488, 4.716], [5.373, 8.202, 4.712], [8.403, 9.033, 7.846], [5.476, 8.023, 0.661], [3.285, 9.285, 10.839], [4.262, 4.081, 0.056], [6.923, 3.88, 10.6], [3.018, 4.742, 8.47]], "Si": [[9.844, 1.262, 0.866], [2.464, 10.261, 4.893], [3.352, 4.868, 3.71], [9.071, 7.447, 0.045], [9.803, 8.414, 8.288], [6.833, 0.814, 10.922], [5.707, 3.451, 0.504], [1.277, 10.179, 7.644], [9.651, 3.224, 3.328], [3.154, 5.137, 0.557], [5.444, 1.293, 8.489], [3.851, 8.118, 0.727], [0.213, 6.023, 7.23], [6.94, 1.267, 5.691], [8.119, 5.547, 4.221], [6.816, 8.607, 7.767], [10.195, 7.438, 2.868], [1.603, 4.455, 9.294], [6.541, 8.891, 10.905], [0.517, 5.27, 4.316], [9.938, 1.272, 5.86], [7.203, 5.222, 9.762]]}}, "structure_relaxed_by_dft": {"cubic_cell_side_angstrom": 11.038, "positions_angstrom": {"Al": [[4.625, 5.505, 8.033], [5.539, 9.866, 5.253], [3.796, 7.923, 3.885], [2.828, 7.872, 6.819], [0.297, 1.524, 8.946], [10.872, 10.518, 3.367], [8.222, 5.963, 7.126], [3.124, 10.192, 9.413], [5.416, 6.481, 5.593], [6.22, 3.866, 3.592], [3.164, 2.917, 8.036], [4.848, 3.131, 5.826]], "O": [[6.35, 8.468, 9.296], [8.789, 6.742, 3.41], [3.407, 8.223, 2.269], [0.316, 5.122, 8.573], [9.963, 7.947, 9.785], [1.574, 2.828, 8.911], [8.035, 8.599, 0.373], [4.443, 3.735, 4.117], [8.141, 4.064, 3.426], [6.448, 5.612, 4.267], [10.736, 1.406, 7.283], [4.026, 10.647, 4.826], [2.557, 9.171, 8.011], [6.167, 10.376, 0.105], [6.797, 1.037, 9.259], [0.051, 5.151, 5.884], [8.279, 0.855, 0.434], [1.413, 6.998, 7.131], [3.036, 5.008, 2.159], [9.831, 6.92, 7.407], [5.889, 9.596, 6.947], [10.213, 8.94, 3.186], [10.565, 1.599, 10.488], [10.255, 0.008, 4.946], [8.599, 5.287, 5.641], [10.536, 0.232, 1.819], [6.734, 11.021, 4.761], [3.304, 2.631, 6.393], [8.356, 1.351, 6.368], [4.319, 0.163, 8.775], [3.892, 6.227, 4.382], [5.258, 4.755, 6.536], [8.141, 6.159, 10.664], [1.484, 0.099, 8.945], [10.115, 7.104, 1.24], [1.582, 10.517, 3.609], [2.658, 8.569, 5.165], [5.77, 1.485, 6.844], [0.42, 6.718, 3.665], [4.271, 6.969, 7.052], [6.421, 2.643, 4.888], [1.728, 4.692, 10.857], [1.704, 10.788, 6.225], [9.562, 2.564, 1.861], [10.646, 4.428, 3.271], [1.943, 4.534, 4.418], [5.773, 5.762, 9.277], [5.942, 3.988, 1.946], [4.693, 2.687, 8.8], [6.889, 7.125, 6.89], [5.714, 1.807, 0.502], [8.109, 4.893, 8.425], [3.333, 6.645, 0.119], [10.93, 9.373, 7.723], [9.914, 2.482, 4.702], [5.354, 8.177, 4.702], [8.376, 9.017, 7.844], [5.462, 7.971, 0.679], [3.274, 9.255, 10.814], [4.243, 4.059, 0.041], [6.922, 3.838, 10.57], [3.01, 4.747, 8.466]], "Si": [[9.801, 1.267, 0.86], [2.474, 10.266, 4.877], [3.337, 4.841, 3.72], [9.08, 7.409, 0.037], [9.783, 8.394, 8.255], [6.801, 0.793, 10.882], [5.686, 3.429, 0.493], [1.272, 10.177, 7.619], [9.594, 3.222, 3.309], [3.141, 5.112, 0.563], [5.418, 1.283, 8.454], [3.834, 8.081, 0.729], [0.211, 6.009, 7.211], [6.931, 1.269, 5.667], [8.083, 5.559, 4.183], [6.793, 8.583, 7.748], [10.184, 7.421, 2.857], [1.59, 4.455, 9.287], [6.523, 8.838, 10.881], [0.505, 5.234, 4.322], [9.907, 1.268, 5.852], [7.214, 5.178, 9.73]]}}, "run_times": ["melt and quench on the learned potential PET-MAD-S 1.6 (with VASP's single points, to correct its pressure), 4 runs (96 to 104 atoms): 6,552 to 7,646 s each on 4 vCPUs (AMD EPYC).", "r²SCAN+rVV10 relaxation in VASP, 6 runs (96 to 104 atoms): 175 to 389 s each on 16 vCPUs (AMD EPYC, Intel Xeon).", "r²SCAN response to a field in VASP, 4 runs (96 to 104 atoms): 804 to 1,397 s each on 16 vCPUs (AMD EPYC, Intel Xeon).", "r²SCAN response to a field in VASP (again, by damped steps, as the Born charges had missed their sum rule), 3 runs (96 to 104 atoms): 1,145 to 2,626 s each on 16 vCPUs (AMD EPYC).", "r²SCAN+rVV10 force constants in VASP, 4 runs (96 to 104 atoms): 423 to 732 s each on 16 vCPUs (AMD EPYC, Intel Xeon).", "r²SCAN+rVV10 elastic constants in VASP, 6 runs (96 to 104 atoms): 600 to 1,135 s each on 16 vCPUs (AMD EPYC, Intel Xeon).", "HSE06 levels in VASP, 4 runs (96 to 104 atoms): 95 to 136 s each on 16 vCPUs (AMD EPYC).", "r²SCAN optical spectrum in VASP, 4 runs (96 to 104 atoms): 308 to 836 s each on 16 vCPUs (AMD EPYC).", "melt and quench on the learned potential PET-MAD-S 1.6, 2 runs (99 atoms): 3,842 to 4,016 s each on 4 vCPUs (AMD EPYC, Intel Xeon)."]}